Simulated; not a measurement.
{"material": "In(101) on Ti-ended Ti₂SnC(0001) (211 MAX structure)", "family": "metal films on conducting carbides and nitrides", "design": {"metal": "In(101)", "substrate": "Ti2SnC(0001):Ti"}, "interface": "In(101) on Ti-ended Ti₂SnC(0001) (211 MAX structure)", "metal_structure": "body-centred tetragonal", "model": "A clean film on a clean face, at 0 K. It is strained to a common cell with at least six of its atoms to a layer, and never to a smaller one or a multiple of that, even where the two lattices match, so it usually meets the face at many different sites. The work of adhesion is the work to part them, or twice the metal's surface energy if that is less. The contact angle follows from it by the Young–Dupré equation.", "method": "r²SCAN+rVV10 with PAW at 450 eV, in the DFT code. The learned potential PET-MAD searched for the face's reconstruction and the film's placing, and DFT relaxed the lowest that it found, with the ceramic's lower half held and the film's outer layers rigid. There is no dipole correction. Each material's crystal and surface energy, and an insulator's band edges, were calculated once beforehand, and aren't among this design's timed runs.", "check_against_measurements": {"summary": "The work of adhesion was compared with published wetting, mostly read at second hand (Samsonov 1980, Xiao 1996, Nicholas 1998, Frage 2002, and others). Nearly all is of liquid drops, whose works were divided by 0.78, the median ratio of the liquids' measured tensions to the calculated surface energies. Only six pairs on these crystals were scored, too few for a verdict. Changes between Ag, Cu, Co and Ni on TiN were 0.89 J/m² off, against 1.68 for predicting none. The one change of substrate was 2.7 J/m² off, against a single doubtful angle for Co on ZrN, so the least change is supported only for a change of metal. On TiN and TiC, Ag, Cu, Co and Sn came out 0.5 to 1.2 J/m² too high. Pairs that reacted in the laboratory or were disputed were left out, though some are allowed here, such as Co on TiC. The angle was not scored, and the height is unchecked. Those six are all on the rock salt structure. Two that were found later, Cu on Mo₂C and Ag on Ti₂SnC, were missed by 0.1 and 0.2 J/m². The second was calculated to wet fully, so its value is just twice silver's surface energy. The other structures are unchecked, as are films of Sb, Bi and compounds.", "properties": {"work of adhesion": {"bar": "missed, with an error in a change of 1.30 J/m² where at most 0.45 was allowed, on 4 independent changes where 8 were needed", "least_change_taken_as_resolved": "1.5 J/m²"}}}, "warnings": ["This face's ending names its highest atoms, or an ionic crystal's highest cation, which needn't make up its whole outer plane."], "caution": "Some of these results are doubtful; see the notes after them.", "work_of_adhesion_J_per_m2": 1.03, "work_to_part_J_per_m2": 3.13, "work_to_part_before_sides_relax_J_per_m2": 3.22, "work_to_part_by_PET_MAD_J_per_m2": 2.88, "given_back_as_sides_relax_J_per_m2": {"film": 0.08, "ceramic": 0.01}, "contact_angle_degrees": 0, "metal_surface_energy_J_per_m2": 0.52, "ceramic_surface_energy_mean_of_both_faces_J_per_m2": 2.21, "first_layer_above_highest_ceramic_atom_angstrom": 2.36, "first_layer_to_nearest_ceramic_atom": {"In–Ti": {"least_angstrom": 2.94, "mean_angstrom": 2.96, "film_atoms": 8, "film_atoms_near_the_least": 8, "near_means_within_angstrom": 0.35}, "In–C": {"least_angstrom": 3.87, "mean_angstrom": 3.88, "film_atoms": 8, "film_atoms_near_the_least": 8, "near_means_within_angstrom": 0.35}, "In–Sn": {"least_angstrom": 7.1, "mean_angstrom": 7.12, "film_atoms": 8, "film_atoms_near_the_least": 8, "near_means_within_angstrom": 0.35}}, "in_the_top_angstrom_of_a_cell_of_the_bare_face": "1 Ti", "area_angstrom2": 77.6, "film_principal_strains": [0.0553, -0.0318], "angle_as_laid_between_film_shortest_in_plane_bond_and_face_shortest_repeat_degrees": 19.1, "k_mesh": [3, 3, 1], "crystals": ["Ti₂SnC is indexed in P63/mmc, with a = 3.156 Å, c = 13.692 Å, as DFT relaxed it. It started from the Materials Project's entry mp-3871, which PET-MAD relaxed first."], "structure_relaxed_by_PET_MAD": {"cell_angstrom": [[6.312, 5.467, 0.0], [-4.734, 8.2, 0.0], [0.0, 0.0, 33.03]], "elements": ["Ti", "Ti", "Ti", "Ti", "Ti", "Ti", "Ti", "Ti", "Ti", "C", "C", "C", "C", "C", "C", "C", "C", "C", "Ti", "Ti", "Ti", "Ti", "Ti", "Ti", "Ti", "Ti", "Ti", "Sn", "Sn", "Sn", "Sn", "Sn", "Sn", "Sn", "Sn", "Sn", "Ti", "Ti", "Ti", "Ti", "Ti", "Ti", "Ti", "Ti", "Ti", "C", "C", "C", "C", "C", "C", "C", "C", "C", "Ti", "Ti", "Ti", "Ti", "Ti", "Ti", "Ti", "Ti", "Ti", "Sn", "Sn", "Sn", "Sn", "Sn", "Sn", "Sn", "Sn", "Sn", "In", "In", "In", "In", "In", "In", "In", "In", "In", "In", "In", "In", "In", "In", "In", "In", "In", "In", "In", "In", "In", "In", "In", "In", "In", "In", "In", "In", "In", "In", "In", "In"], "positions_angstrom": [[3.163, 9.116, 17.122], [-1.571, 6.381, 17.126], [0.004, 9.132, 17.126], [4.739, 6.399, 17.096], [0.004, 3.648, 17.119], [1.589, 6.386, 17.132], [1.593, 11.836, 17.102], [-3.157, 9.108, 17.134], [3.141, 3.648, 17.092], [-3.153, 5.471, 16.014], [-1.573, 8.204, 16.018], [0.004, 10.938, 16.001], [-1.572, 2.736, 16.008], [0.005, 5.473, 16.017], [1.583, 8.206, 16.016], [-4.727, 8.203, 16.008], [1.585, 2.738, 16.01], [3.16, 5.476, 16.002], [-1.574, 4.562, 14.9], [0.004, 7.295, 14.903], [1.583, 10.022, 14.893], [0.013, 1.828, 14.892], [1.577, 4.568, 14.892], [3.156, 7.298, 14.892], [-3.148, 7.297, 14.896], [-1.574, 10.021, 14.893], [4.74, 4.562, 14.9], [3.161, 9.109, 12.552], [-1.574, 6.375, 12.554], [0.004, 9.106, 12.553], [4.738, 6.374, 12.553], [0.003, 3.642, 12.552], [1.58, 6.376, 12.553], [1.582, 11.841, 12.554], [-3.152, 9.107, 12.552], [3.16, 3.641, 12.554], [-1.578, 4.556, 10.214], [0.0, 7.289, 10.214], [1.578, 10.022, 10.214], [0.0, 1.822, 10.214], [1.578, 4.556, 10.214], [3.156, 7.289, 10.214], [-3.156, 7.289, 10.214], [-1.578, 10.022, 10.214], [4.734, 4.556, 10.214], [3.156, 10.933, 9.098], [-1.578, 8.2, 9.098], [-0.0, 10.933, 9.098], [4.734, 8.2, 9.098], [-0.0, 5.467, 9.098], [1.578, 8.2, 9.098], [6.312, 5.467, 9.098], [1.578, 2.733, 9.098], [3.156, 5.467, 9.098], [3.156, 9.111, 7.999], [-1.578, 6.378, 7.999], [0.0, 9.111, 7.999], [4.734, 6.378, 7.999], [0.0, 3.644, 7.999], [1.578, 6.378, 7.999], [1.578, 11.844, 7.999], [-3.156, 9.111, 7.999], [3.156, 3.644, 7.999], [-1.573, 4.552, 5.5], [0.005, 7.286, 5.5], [1.583, 10.019, 5.5], [0.005, 1.819, 5.5], [1.583, 4.552, 5.5], [3.161, 7.286, 5.5], [-3.151, 7.286, 5.5], [-1.573, 10.019, 5.5], [4.739, 4.552, 5.5], [4.774, 10.015, 19.486], [4.815, 15.619, 19.477], [1.536, 15.422, 19.488], [7.874, 15.544, 19.501], [3.24, 18.202, 19.466], [1.543, 20.97, 19.506], [3.08, 12.784, 19.486], [4.772, 20.9, 19.482], [2.088, 11.967, 22.162], [2.574, 15.444, 22.246], [-0.068, 17.976, 22.361], [5.481, 16.614, 22.197], [2.922, 18.882, 22.276], [5.05, 13.186, 22.216], [5.904, 19.95, 22.121], [3.348, 22.231, 22.126], [2.655, 10.448, 24.831], [3.049, 13.865, 24.831], [0.485, 16.256, 24.831], [6.008, 14.89, 24.831], [3.444, 17.282, 24.831], [0.879, 19.673, 24.831], [6.402, 18.306, 24.831], [3.838, 20.698, 24.831], [3.702, 12.117, 27.53], [4.097, 15.534, 27.53], [1.532, 17.925, 27.53], [7.056, 16.558, 27.53], [4.491, 18.95, 27.53], [1.927, 21.342, 27.53], [1.138, 14.508, 27.53], [4.886, 22.367, 27.53]]}, "structure_relaxed_by_DFT": {"cell_angstrom": [[6.312, 5.467, 0.0], [-4.734, 8.2, 0.0], [0.0, 0.0, 33.03]], "elements": ["Ti", "Ti", "Ti", "Ti", "Ti", "Ti", "Ti", "Ti", "Ti", "C", "C", "C", "C", "C", "C", "C", "C", "C", "Ti", "Ti", "Ti", "Ti", "Ti", "Ti", "Ti", "Ti", "Ti", "Sn", "Sn", "Sn", "Sn", "Sn", "Sn", "Sn", "Sn", "Sn", "Ti", "Ti", "Ti", "Ti", "Ti", "Ti", "Ti", "Ti", "Ti", "C", "C", "C", "C", "C", "C", "C", "C", "C", "Ti", "Ti", "Ti", "Ti", "Ti", "Ti", "Ti", "Ti", "Ti", "Sn", "Sn", "Sn", "Sn", "Sn", "Sn", "Sn", "Sn", "Sn", "In", "In", "In", "In", "In", "In", "In", "In", "In", "In", "In", "In", "In", "In", "In", "In", "In", "In", "In", "In", "In", "In", "In", "In", "In", "In", "In", "In", "In", "In", "In", "In"], "positions_angstrom": [[3.162, 9.117, 17.055], [-1.569, 6.379, 17.066], [0.008, 9.136, 17.065], [4.735, 6.396, 17.032], [0.002, 3.65, 17.058], [1.59, 6.382, 17.063], [1.597, 11.842, 17.037], [-3.158, 9.108, 17.07], [3.148, 3.65, 17.032], [-3.155, 5.476, 15.967], [-1.573, 8.206, 15.977], [0.003, 10.94, 15.962], [-1.576, 2.732, 15.963], [0.002, 5.472, 15.97], [1.579, 8.207, 15.973], [-4.728, 8.205, 15.965], [1.585, 2.739, 15.969], [3.153, 5.476, 15.958], [-1.578, 4.562, 14.845], [0.002, 7.297, 14.854], [1.578, 10.024, 14.84], [0.01, 1.828, 14.844], [1.572, 4.567, 14.841], [3.15, 7.296, 14.839], [-3.148, 7.298, 14.845], [-1.575, 10.019, 14.847], [4.737, 4.562, 14.85], [3.159, 9.115, 12.524], [-1.574, 6.38, 12.526], [0.002, 9.113, 12.524], [4.737, 6.382, 12.526], [0.003, 3.648, 12.524], [1.579, 6.381, 12.524], [1.582, 11.849, 12.526], [-3.152, 9.114, 12.525], [3.16, 3.648, 12.526], [-1.578, 4.556, 10.214], [0.0, 7.289, 10.214], [1.578, 10.022, 10.214], [0.0, 1.822, 10.214], [1.578, 4.556, 10.214], [3.156, 7.289, 10.214], [-3.156, 7.289, 10.214], [-1.578, 10.022, 10.214], [4.734, 4.556, 10.214], [3.156, 10.933, 9.098], [-1.578, 8.2, 9.098], [-0.0, 10.933, 9.098], [4.734, 8.2, 9.098], [-0.0, 5.467, 9.098], [1.578, 8.2, 9.098], [6.312, 5.467, 9.098], [1.578, 2.733, 9.098], [3.156, 5.467, 9.098], [3.156, 9.111, 7.999], [-1.578, 6.378, 7.999], [0.0, 9.111, 7.999], [4.734, 6.378, 7.999], [0.0, 3.644, 7.999], [1.578, 6.378, 7.999], [1.578, 11.844, 7.999], [-3.156, 9.111, 7.999], [3.156, 3.644, 7.999], [-1.573, 4.552, 5.5], [0.005, 7.286, 5.5], [1.583, 10.019, 5.5], [0.005, 1.819, 5.5], [1.583, 4.552, 5.5], [3.161, 7.286, 5.5], [-3.151, 7.286, 5.5], [-1.573, 10.019, 5.5], [4.739, 4.552, 5.5], [4.789, 10.016, 19.42], [4.804, 15.625, 19.436], [1.525, 15.421, 19.426], [7.886, 15.56, 19.438], [3.241, 18.2, 19.408], [1.56, 20.984, 19.452], [3.102, 12.795, 19.427], [4.779, 20.895, 19.413], [2.018, 11.96, 22.086], [2.518, 15.475, 22.22], [-0.091, 18.028, 22.316], [5.4, 16.701, 22.157], [2.899, 18.977, 22.224], [4.982, 13.258, 22.169], [5.892, 20.011, 22.06], [3.323, 22.242, 22.065], [2.669, 10.408, 24.796], [3.063, 13.824, 24.796], [0.499, 16.216, 24.796], [6.022, 14.849, 24.796], [3.458, 17.241, 24.796], [0.893, 19.633, 24.796], [6.416, 18.266, 24.796], [3.852, 20.658, 24.796], [3.716, 12.076, 27.495], [4.111, 15.493, 27.495], [1.546, 17.885, 27.495], [7.07, 16.518, 27.495], [4.505, 18.91, 27.495], [1.941, 21.301, 27.495], [1.152, 14.468, 27.495], [4.9, 22.326, 27.495]]}, "work_of_adhesion_is_capped": "The calculated work to part is larger than the metal's own work of cohesion, so the work of adhesion is the latter. The work to part is the interface's, and a margin of under about 0.1 J/m² doesn't settle which would break first.", "notes_on_the_results": {"warnings": ["The first layer's atoms have moved sideways against one another by 1.2 Å in rms, so that layer has turned or rearranged under the rest of the film, and the results are for that structure. In PET-MAD this placing takes 2.88 J/m² to part, against a median of 2.87 for all 16.", "Relaxed from where they part, the two sides would give 3.18 J/m². The work to part is less, since a side lies lower when it's relaxed as it was first made."]}, "run_times": ["search of a film's placings with PET-MAD (104 atoms): 99 s on 16 vCPUs (AMD EPYC).", "r²SCAN+rVV10 relaxation of a slab, 5 runs (32 to 104 atoms): 21 to 134 s each on 16 vCPUs (AMD EPYC)."]}